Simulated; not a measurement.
{"formula": "Fe3Al", "space_group": "I4/mmm", "property": "Bader charges", "method": {"name": "r²SCAN, with Bader's analysis of the density", "program": "our DFT code", "known_error": "In our tests on over 100 crystals, our DFT code's and VASP's mean charges of an element differed by 0.01 e in the median, and by about 0.3 e at most, in perchlorates, where our DFT code's match a calculation with all the electrons."}, "notes": ["Sites are numbered by element in the order of the structure's list, and are given only where an element's atoms differ by 0.05 e or more.", "A Bader charge is not an oxidation state: in a salt it's usually smaller, and in an alloy it also counts how the atoms share the space.", "Our own script averages the atoms' charges, and gives any maximum of the density on a bond between two like atoms of a non-metal or metalloid to those atoms.", "Electrons between the atoms, as in an electride, count as an atom's unless the density has a maximum there.", "The remaining notes are on the crystal's structure and ground state.", "r²SCAN puts the magnetic metals Cr, Fe and Co too low in energy beside many of their compounds, so one that has been made can seem unstable, most of all where that element is among its competing phases.", "r²SCAN can give a metal moments that are too large, or that the real one lacks, and can choose the wrong order."], "caution": "The crystal's structure or ground state is in some doubt; see the notes after the results.", "values": {"mean_charges_e": {"Fe": -0.49, "Al": 1.46}, "charges_of_unlike_sites_e": {"Fe1": -0.17, "Fe2": -0.65}, "mean_basin_volumes_Å3": {"Fe": 13.7, "Al": 7.3}}, "structure": {"cell": {"a": 3.896, "c": 6.393}, "sites": [["Fe", "2a", 0, 0, 0], ["Fe", "4d", 0, 0.5, 0.25], ["Al", "2b", 0, 0, 0.5]], "relaxed_in": "r²SCAN", "starting_structure": "a calculated one from the Open Quantum Materials Database"}, "ground_state": {"method": "r²SCAN", "program": "our DFT code", "energy_above_hull_meV_per_atom": 30, "magnetic_order": "ferromagnetic"}, "notes_on_the_results": {"notes": ["The remaining notes are on the crystal's structure and ground state.", "The crystal lies 30 meV per atom above another structure of this formula, one from our own calculations in space group R-3m."]}, "run_times": {"this_property": ["Our DFT code, r²SCAN single point with Bader charges (4 atoms, 17×17×17 k-mesh, spin-polarised): 60 s on 4 vCPUs (AMD EPYC)."]}}